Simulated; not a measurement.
{"formula": "TaIr2Zn", "space_group": "I4/mmm", "property": "Bader charges", "method": {"name": "r²SCAN, with Bader's analysis of the density", "program": "our DFT code", "known_error": "In our tests on over 100 crystals, our DFT code's and VASP's mean charges of an element differed by 0.01 e in the median, and by about 0.3 e at most, in perchlorates, where our DFT code's match a calculation with all the electrons."}, "notes": ["A Bader charge is not an oxidation state: in a salt it's usually smaller, and in an alloy it also counts how the atoms share the space.", "Our own script averages the atoms' charges, and gives any maximum of the density on a bond between two like atoms of a non-metal or metalloid to those atoms.", "Electrons between the atoms, as in an electride, count as an atom's unless the density has a maximum there.", "The values leave out spin–orbit coupling."], "values": {"mean_charges_e": {"Ta": 1.7, "Ir": -1.07, "Zn": 0.44}, "mean_basin_volumes_Å3": {"Ta": 11.8, "Ir": 18.5, "Zn": 10.4}}, "structure": {"cell": {"a": 4.092, "c": 7.081}, "sites": [["Ta", "2a", 0, 0, 0], ["Ir", "4d", 0, 0.5, 0.25], ["Zn", "2b", 0, 0, 0.5]], "relaxed_in": "r²SCAN", "starting_structure": "a calculated one from the Alexandria database"}, "ground_state": {"method": "r²SCAN", "program": "our DFT code", "energy_above_hull_meV_per_atom": 0, "magnetic_order": "none"}, "run_times": {"this_property": ["Our DFT code, r²SCAN single point with Bader charges (4 atoms, 3,456 k-points): 22 s on 4 vCPUs (AMD EPYC)."]}}